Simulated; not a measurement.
{"formula": "CaTiN2", "space_group": "Pmmn", "property": "elastic stiffness", "method": {"name": "r²SCAN, from the stresses under strains of about 1% with the atoms relaxed, at 0 K", "program": "dft", "known_error": "In our tests of r²SCAN on semiconductors and insulators without moments, the bulk modulus was typically 6% from the measured one (167 crystals), and the shear modulus 4%, mostly too high (57)."}, "notes": ["The constants are the independent ones, in Voigt's notation, with x along a and y in the plane of a and b.", "The first three moduli are a polycrystal's, as Hill's means of Reuss's and Voigt's bounds, and they give the sound speeds and the Debye temperature. The hydrostatic bulk modulus is a single crystal's, in the limit of zero pressure. The minimum conductivity is Cahill's estimate of what vibrations alone would carry in the same solid fully disordered, at high temperature, and isn't the crystal's.", "An elastically stable crystal can still have unstable vibrations."], "caution": "Some of these results are doubtful; see the notes after them.", "structure": {"origin_choice": 2, "cell": {"a": 3.633, "b": 3.905, "c": 7.531}, "sites": [["Ca", "2a", 0.25, 0.25, 0.1503], ["Ti", "2a", 0.25, 0.25, 0.5926], ["N", "2a", 0.25, 0.25, 0.8361], ["N", "2b", 0.25, 0.75, 0.5249]], "relaxed_in": "r²SCAN", "starting_structure": "a measured one from the Crystallography Open Database"}, "values": {"bulk_modulus_GPa": 131, "shear_modulus_GPa": 58.9, "young_modulus_GPa": 154, "poisson_ratio": 0.3, "elastically_stable": true, "elastic_constants_GPa": {"C11": 143, "C12": 152, "C13": 74.3, "C22": 256, "C23": 101, "C33": 229, "C44": 82.6, "C55": 48.4, "C66": 123}, "density_g_per_cm3": 3.6, "hydrostatic_bulk_modulus_GPa": 120, "bulk_modulus_bounds_GPa": [120, 142], "shear_modulus_bounds_GPa": [47.0, 70.9], "universal_anisotropy_index": 2.7, "bulk_over_shear_modulus": 2.22, "young_moduli_along_x_y_z_GPa": [51.9, 92.2, 185], "linear_compressibilities_along_x_y_z_per_TPa": [6.95, -1.26, 2.67], "longitudinal_sound_speed_km_per_s": 7.62, "transverse_sound_speed_km_per_s": 4.04, "mean_sound_speed_km_per_s": 4.52, "debye_temperature_K": 567, "minimum_lattice_thermal_conductivity_W_per_m_K": 1.6}, "ground_state": {"method": "r²SCAN", "program": "dft", "energy_above_hull_meV_per_atom": 0, "magnetic_order": "none"}, "notes_on_the_results": {"notes": ["The crystal is so anisotropic that its polycrystal's shear modulus, and what follows from that, is only a rough guide.", "The remaining notes are on the crystal's structure and ground state.", "At its size, the gap in r²SCAN is typically 20 to 40% too narrow, by our tests, and can be under half the real one."]}, "run_times": {"this_property": ["r²SCAN relaxation in a fixed cell for the elastic constants, 6 runs (8 atoms, 180 k-points): from 13 s (6 steps) to 20 s (5 steps) on 16 vCPUs (AMD EPYC), summing to 1.8 min.", "r²SCAN relaxation in a fixed cell for the elastic constants (8 atoms, 180 k-points, 1 step): 13 s on 4 vCPUs (AMD EPYC).", "Together these used 29 vCPU-minutes."]}}